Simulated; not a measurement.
{"title": "First ligand exchange, on hydroxylated monoclinic ZrO₂(-111), with 4.5 bridging OH per nm²: SiCl₄ binds at O–H and loses Cl as HCl", "sort": "first ligand exchange", "process": "Steps of this sort occur in a precursor's half-cycle of atomic layer deposition. These molecules and this surface are one of many combinations that were calculated for comparison, and need not be a working process.", "equation": "O–H* + SiCl₄ → O–SiCl₃* + HCl", "notation": "A star marks what is bound to the surface.", "surface": "hydroxylated monoclinic ZrO₂(-111), with 4.5 bridging OH per nm²", "molecules": ["SiCl₄, silicon tetrachloride", "HCl, hydrogen chloride"], "series": [{"series": "on several surfaces: SiCl₄ binds at X–H and loses Cl as HCl", "what_changes": "the surface", "here": "hydroxylated monoclinic ZrO₂(-111), with 4.5 bridging OH per nm²"}, {"series": "on hydroxylated monoclinic ZrO₂(-111), with 4.5 bridging OH per nm²: MCl₄ binds at O–H and loses Cl as HCl", "what_changes": "the central atom M", "here": "Si"}, {"series": "on hydroxylated monoclinic ZrO₂(-111), with 4.5 bridging OH per nm²: a precursor of Si binds at O–H and loses Cl as HCl", "what_changes": "the rest of the precursor", "here": "SiCl₄"}], "method": {"slab": "The slab was cut from the bulk crystal, with 3 trilayers, of which the lowest is held. Water was split on it, at places that were sought with the learned potential PET-MAD and ranked in r²SCAN+rVV10. Its back has the same ending, which is held too. The cell has r²SCAN+rVV10's own lattice constants. Every OH bridges two Zr, whereas half of those on the like face of HfO₂ are terminal, so the two differ in their sites as well as their cation. For this record DFT relaxed all but the 45 held atoms of the slab's 126 (Zr₃₆H₁₂O₇₈), in a periodic cell of 11.97 by 12.18 Å at 114° (1.33 nm²) that is 27.5 Å high.", "dft": "Plane-wave PAW DFT in our DFT code, with a cutoff of 540 eV (around which the plane waves fade out), the Γ point alone, Gaussian smearing of 0.01 eV and a dipole correction. Each gas is one molecule in a box, at the same cutoff. Structures were converged on r²SCAN+rVV10's own forces, to 0.03 eV/Å unless a doubt says otherwise, by our optimiser, in which a learned potential only chooses the next point. Each energy is then a single point with a search for lower electronic states, magnetic ones included. The values in HSE06-D3(BJ), rev-vdW-DF2, RPBE and ωB97M-V are such single points on r²SCAN+rVV10's structures, and not those methods' own minima or saddles. RPBE has no dispersion term, so can put a state that dispersion binds, as it does a large adsorbed molecule, far too high.", "search": "Paths were searched with the potential PET-MAD (PET-MAD-S 1.6, learned from r²SCAN without spin), with D3(BJ) added. From 12 choices of reacting atoms it relaxed 259 poses with the bonds half made, tried to climb from 39 of them to saddles, and drove the bonds from 20 other starts, and found 20 paths, repeats included. The choices were of these sorts: at an OH bonded to two Zr, with that group's own hydrogen; at an O atom bonded to three Zr, with the proton of a neighbour, an OH bonded to two Zr. A second learned potential made 143 further searches for saddles and relaxed 200 poses of the adsorbed gas. 7 of the lowest paths were then tried in DFT. The record gives one that runs downhill from the gas if there is one, and otherwise the lowest, preferring those without side reactions. Each saddle has a negative curvature in DFT, and was followed down on both sides. A lower path, or another reaction altogether, may exist. Any barrier between the gas and the path's start wasn't searched for in DFT. For the product, DFT also began from a like step's form, with this step's elements put in and relaxed on a learned potential.", "zero_point_terms": "They are harmonic, from the vibrations of 9 atoms at and around the reacting bonds, with all the others held. Each is for r²SCAN+rVV10's own states, and needn't suit a method whose value is between others. ", "warnings": "The optimiser's points go through the program's interface for dynamics, which can warn of a trajectory's energy whenever the search jumps to an unrelated structure. A real change of electronic state at a given structure shows against its single point, and is then listed as a doubt."}, "known_errors": ["This sort of step missed our check against measurements. Against 4 measured apparent activation energies, of silanes with silica's OH and of water with Al–CH₃, with zero-point terms added, r²SCAN+rVV10 was off by 0.27 eV on average (31% of their mean size), and too low in 2. On the same structures the error was 0.26 eV (30%) in HSE06-D3(BJ), 0.28 eV (33%) in rev-vdW-DF2, 0.48 eV (56%) in RPBE. Of 5 differences over 0.3 eV between those cases, r²SCAN+rVV10 had the right sign in 3, and was off by 0.45 eV (55%) on average. One reference was measured in supercritical CO₂, and one is our slope through two measured rates. No barrier of a metal precursor, or on a nitride, was checked. As a rough test of energies, one molecule's ligand exchanges in r²SCAN+rVV10 released this share of a whole cycle's measured heat, which includes the film's condensation: 72% for Al₂O₃.", "In 97 random steps of this kind, searched with one potential, a second search with twice the tries found a path more than 0.1 eV lower, or one with no barrier, in 16, where barriers averaged 0.9 eV. Three slower ones hadn't ended, and neither search can find a mechanism that wasn't among its routes.", "On our structures, mostly of non-metals, VASP's single points repeated 133 of r²SCAN+rVV10's barriers to 0.008 eV on average (1% of their mean size), and 159 reaction energies to 0.012 eV (1%). A finer k-mesh moved such values by under 0.01 eV on average (under 1%), and by 0.17 eV at most.", "Energies are electronic ones, extrapolated to no smearing, with no zero-point, thermal or entropy terms and no spin–orbit coupling. They hold for this slab and coverage, and the slab's size wasn't varied for this case."], "reacting_bonds": {"site_and_mechanism": "at an OH bonded to two Zr, with that group's own hydrogen", "bonds_to_form": ["H126–Cl129", "Si127–O118"], "bonds_to_break": ["O118–H126", "Si127–Cl129"]}, "outcome": "One saddle was found on the path. After that the atoms had to be dragged into the product's bonding, and fell out of it when they were let go, so the path's end is no minimum. The path's end lies 0.07 eV above the saddle, so the whole step needs more than its barrier. The path's largest rise is from the path's start to the products apart.", "values": [{"quantity": "barrier, for a part of the step", "definition": "The energy of the saddle less that of the path's start.", "eV": {"r²SCAN+rVV10": 0.67, "HSE06-D3(BJ)": 0.8, "rev-vdW-DF2": 0.55, "RPBE": 0.11, "ωB97M-V": 0.7}, "agreement": "The slab's 4 methods with dispersion span 0.25 eV, or 37% of r²SCAN+rVV10's value.", "zero_point_term_to_add_eV": {"r²SCAN+rVV10": -0.02}}, {"quantity": "saddle's energy from the gas, for a part of the step", "definition": "The energy of the saddle less that of the reactants apart. It's negative where the saddle lies below the gas's level.", "eV": {"r²SCAN+rVV10": -1.24, "HSE06-D3(BJ)": -1.55, "rev-vdW-DF2": -1.02, "RPBE": 0.13, "ωB97M-V": -1.33}, "agreement": "The slab's 4 methods with dispersion agree on the sign, and span 0.53 eV, or 43% of r²SCAN+rVV10's value. RPBE, without dispersion, has the opposite sign to r²SCAN+rVV10.", "zero_point_term_to_add_eV": {"r²SCAN+rVV10": 0.02}}, {"quantity": "largest rise", "definition": "Each method's own largest rise from one state to a later one, between the reactants and the products, among the states that it calculated. In r²SCAN+rVV10 it's from the path's start to the products apart.", "eV": {"r²SCAN+rVV10": 0.77, "HSE06-D3(BJ)": 0.97, "rev-vdW-DF2": 0.58, "RPBE": 0.13, "ωB97M-V": 0.78}, "agreement": "The slab's 4 methods with dispersion span 0.39 eV, or 51% of r²SCAN+rVV10's value.", "zero_point_term_to_add_eV": {"r²SCAN+rVV10": -0.16}}, {"quantity": "adsorption energy", "definition": "The energy of the path's start less that of the reactants apart. It's negative where the gas binds. In that state O118–Si127 formed already, though none of the step's bonds has parted. The value includes a change of the surface's own, in which Zr105–O118 parted. Only places near the reacting sites were searched.", "eV": {"r²SCAN+rVV10": -1.91, "HSE06-D3(BJ)": -2.35, "rev-vdW-DF2": -1.57, "RPBE": 0.02, "ωB97M-V": -2.02}, "agreement": "The slab's 4 methods with dispersion agree on the sign, and span 0.78 eV, or 41% of r²SCAN+rVV10's value.", "zero_point_term_to_add_eV": {"r²SCAN+rVV10": 0.04}}, {"quantity": "reaction energy", "definition": "The energy of the products apart less that of the reactants apart. It's negative where the step releases energy. The surface after was relaxed from this path's end, and may not be in its lowest form.", "eV": {"r²SCAN+rVV10": -1.13, "HSE06-D3(BJ)": -1.39, "rev-vdW-DF2": -0.99, "RPBE": -0.25, "ωB97M-V": -1.24}, "agreement": "The slab's 4 methods with dispersion agree on the sign, and span 0.40 eV, or 35% of r²SCAN+rVV10's value. RPBE, without dispersion, has the same sign as r²SCAN+rVV10.", "zero_point_term_to_add_eV": {"r²SCAN+rVV10": -0.12}}, {"quantity": "reaction energy to the lowest product found", "definition": "The same equation's energy, to the lowest product found, which DFT relaxed from a form that this or a like step had reached. This case's series take this value. In it O108 is bonded to Si127, Zr102, Zr98 and Zr105; O118 is bonded to Si127 and Zr105; Si127 is bonded to O118, O108, Cl129, Cl130 and Cl131. It's the lower of the two in r²SCAN+rVV10, but in RPBE the product of the plain reaction energy lies lower.", "eV": {"r²SCAN+rVV10": -1.37, "HSE06-D3(BJ)": -1.78, "rev-vdW-DF2": -1.15, "RPBE": -0.18, "ωB97M-V": -1.47}, "agreement": "The slab's 4 methods with dispersion agree on the sign, and span 0.63 eV, or 46% of r²SCAN+rVV10's value. RPBE, without dispersion, has the same sign as r²SCAN+rVV10."}], "notes": ["Where two minima follow each other on the path, the saddle between them wasn't located. They can differ in conformation or in bonding.", "No rate is given, since the barrier or the vibrations that were calculated don't support one."], "states": {"about": "All of these are r²SCAN+rVV10's, unless a key names another method. An atom's number is its place in the cell, and a bonded neighbour is any atom within about 1.3 times the sum of the covalent radii, which at a saddle can be a mere contact. Energies count from the surface before the step, with any arriving gas far away. An imaginary wavenumber is from DFT's curvature along a direction that the optimiser's model gave, so its size is a lower limit. Stiff vibrations are the harmonic ones above 1300 cm⁻¹, of the atoms around the reacting bonds alone. A slab's gap and edges are those of the whole thin slab at its k-points, surface states and underside included, so they aren't the material's own. Where a molecule has no bound empty level, its LUMO is a state of its box. The dipole is the whole cell's, and is positive where its positive end is on top.", "in_order": [{"state": "the surface before the step", "is": "a minimum", "lengths_Å": {"O118–H126": 0.96}, "stiff_vibrations_per_cm": [3776], "bonded_neighbours_Å": {"O118": "H126 0.96, Zr98 2.19, Zr105 2.36", "H126": "O118 0.96"}, "bader_charges_e": {"O118": -1.26, "H126": 0.56}, "gap_eV": {"r²SCAN+rVV10": 4.43, "HSE06-D3(BJ)": 5.56}, "band_edges_from_the_vacuum_eV": {"r²SCAN+rVV10": {"highest_filled": -6.52, "lowest_empty": -2.09}, "HSE06-D3(BJ)": {"highest_filled": -7.22, "lowest_empty": -1.67}}, "dipole_e_Å": 0.0}, {"state": "the arriving gas", "is": "a molecule of SiCl₄", "lengths_Å": {"Si127–Cl129": 2.02}, "bonded_neighbours_Å": {"Si127": "Cl130 2.02, Cl129 2.02, Cl131 2.02, Cl128 2.02", "Cl129": "Si127 2.02"}, "bader_charges_e": {"Si127": 3.03, "Cl129": -0.76}, "homo_lumo_gap_eV": {"r²SCAN+rVV10": 7.08, "HSE06-D3(BJ)": 7.89}}, {"state": "the path's start", "is": "a minimum", "energy_eV": -1.91, "lengths_Å": {"H126–Cl129": 3.29, "Si127–O118": 1.78, "O118–H126": 0.96, "Si127–Cl129": 2.28}, "stiff_vibrations_per_cm": [3798], "bonded_neighbours_Å": {"O118": "H126 0.96, Si127 1.78, Zr98 2.21", "H126": "O118 0.96", "Si127": "O108 1.77, O118 1.78, Cl131 2.15, Cl130 2.21, Cl128 2.26, Cl129 2.28", "Cl129": "Si127 2.28, Zr105 2.61"}, "bader_charges_e": {"O118": -1.41, "H126": 0.62, "Si127": 3.09, "Cl129": -0.72, "sum over the atoms from the gas": 0.08}, "gap_eV": {"r²SCAN+rVV10": 3.98, "HSE06-D3(BJ)": 5.0}, "dipole_e_Å": -0.88, "other_bonds_since_the_reactants": "Zr102–Cl130, Zr105–Cl129 and O108–Si127 formed, and Zr105–O118 parted"}, {"state": "the saddle", "is": "a saddle", "energy_eV": -1.24, "lengths_Å": {"H126–Cl129": 2.47, "Si127–O118": 1.68, "O118–H126": 0.97, "Si127–Cl129": 2.49}, "angles_deg": {"O118–H126–Cl129": 102, "Si127–Cl129–H126": 53, "H126–O118–Si127": 110, "Cl129–Si127–O118": 83}, "imaginary_wavenumber_per_cm": 36, "stiff_vibrations_per_cm": [3690], "bonded_neighbours_Å": {"O118": "H126 0.97, Si127 1.68, Zr98 2.51", "H126": "O118 0.97", "Si127": "O118 1.68, Cl131 2.04, Cl128 2.10, Cl130 2.13, Cl129 2.49", "Cl129": "Si127 2.49, Zr105 2.69"}, "bader_charges_e": {"O118": -1.44, "H126": 0.62, "Si127": 3.05, "Cl129": -0.71}, "gap_eV": {"r²SCAN+rVV10": 4.41, "HSE06-D3(BJ)": 5.51}, "dipole_e_Å": -0.49, "other_bonds_since_the_reactants": "Zr105–Cl129 formed, and Zr105–O118 parted"}, {"state": "intermediate 1", "is": "a minimum", "energy_eV": -1.61, "lengths_Å": {"H126–Cl129": 2.06, "Si127–O118": 1.61, "O118–H126": 1.0, "Si127–Cl129": 3.72}, "other_bonds_since_the_reactants": "Zr102–Cl128 and Zr105–Cl129 formed, and Zr98–O118 and Zr105–O118 parted"}, {"state": "the path's end", "is": "no minimum, but the point to which the atoms were dragged", "energy_eV": -1.17, "lengths_Å": {"H126–Cl129": 1.54, "Si127–O118": 1.58, "O118–H126": 1.28, "Si127–Cl129": 3.57}, "other_bonds_since_the_reactants": "Zr102–Cl128 and Zr105–Cl129 formed, and Zr98–O118 and Zr105–O118 parted"}, {"state": "the surface after the step", "is": "a minimum", "lengths_Å": {"Si127–O118": 1.57}, "bonded_neighbours_Å": {"O118": "Si127 1.57, Zr98 2.16", "Si127": "O118 1.57, Cl130 2.03, Cl131 2.08, Cl128 2.09"}, "bader_charges_e": {"O118": -1.55, "Si127": 3.1}, "gap_eV": {"r²SCAN+rVV10": 4.41, "HSE06-D3(BJ)": 5.52}, "band_edges_from_the_vacuum_eV": {"r²SCAN+rVV10": {"highest_filled": -6.88, "lowest_empty": -2.47}, "HSE06-D3(BJ)": {"highest_filled": -7.59, "lowest_empty": -2.07}}, "dipole_e_Å": -0.28, "other_bonds_since_the_reactants": "Zr102–Cl128 and Zr105–Cl131 formed, and Zr105–O118 parted"}, {"state": "the leaving gas", "is": "a molecule of HCl", "lengths_Å": {"H126–Cl129": 1.28}, "stiff_vibrations_per_cm": [2972], "bonded_neighbours_Å": {"H126": "Cl129 1.28", "Cl129": "H126 1.28"}, "bader_charges_e": {"H126": 0.29, "Cl129": -0.29}, "homo_lumo_gap_eV": {"r²SCAN+rVV10": 7.77, "HSE06-D3(BJ)": 8.29}}]}, "structures": {"about": "Positions in Å of the reacting groups and the atoms that hold them, with the vacuum along +z. The slab is periodic in its plane, so two bonded atoms may be printed a cell apart. The minima and saddles are r²SCAN+rVV10's.", "the path's start": "Zr98 -3.63 9.47 14.37; Zr102 -1.05 6.94 14.53; Zr105 -0.49 11.11 14.76; O108 -1.52 9.08 15.38; O118 -3.41 9.85 16.53; H126 -4.03 10.10 17.22; Si127 -1.89 9.14 17.12; Cl128 0.09 8.17 17.61; Cl129 -0.93 11.19 17.32; Cl130 -2.68 7.08 17.06; Cl131 -2.51 9.33 19.16", "the saddle": "Zr98 -3.60 9.43 14.26; Zr102 -1.08 7.01 14.43; Zr105 -0.57 11.02 14.75; O108 -1.60 9.04 14.89; O118 -3.52 9.69 16.76; H126 -3.46 10.66 16.82; Si127 -2.48 8.98 17.88; Cl128 -0.76 7.82 17.51; Cl129 -1.08 10.98 17.40; Cl130 -3.73 7.28 18.14; Cl131 -2.59 9.69 19.79", "the surface after the step": "Zr98 -3.61 9.41 14.34; Zr102 -1.07 7.01 14.43; Zr105 -0.56 11.00 14.67; O108 -1.50 9.07 14.88; O118 -3.66 8.84 16.42; Si127 -2.54 8.93 17.52; Cl128 -1.06 7.46 17.43; Cl130 -3.30 8.73 19.39; Cl131 -1.55 10.76 17.53"}, "run_times": ["search for the step's paths with the learned potential PET-MAD and D3(BJ) (131 atoms): 9,032 s on 16 vCPUs (AMD EPYC).", "first guesses at the step's saddles with the learned potential PET-MAD and D3(BJ) (131 atoms): 525 s on 16 vCPUs (AMD EPYC).", "searches for saddles and their ends with a learned potential, and not DFT, 3 runs (131 atoms): 25 to 575 s each on one shared H100.", "turning groups about their bonds, with no energies: 2 s on 4 vCPUs (AMD EPYC).", "relaxations with a learned potential, and not DFT, 2 runs (129 to 131 atoms): 23 to 43 s each on one shared H100.", "checks of the proposed structures with the learned potential PET-MAD and D3(BJ), 2 runs (131 atoms): 56 to 401 s each on 8 vCPUs (AMD EPYC).", "r²SCAN+rVV10 relaxation in our DFT code, with the learned potential PET-MAD choosing the steps, 9 runs (126 to 131 atoms): 38 to 228 s each on 16 vCPUs (AMD EPYC, AMD EPYC 9755, AMD EPYC 9R45, Intel Xeon, Intel Xeon 6975P-C).", "r²SCAN+rVV10 single point in our DFT code, with a search for lower electronic states, 13 runs (126 to 131 atoms): 76 to 199 s each on 16 vCPUs (AMD EPYC, Intel Xeon, Intel Xeon Platinum 8488C).", "r²SCAN+rVV10 relaxation of a molecule in our DFT code, with the learned potential PET-MAD choosing the steps, 2 runs (2 to 5 atoms): 14 to 17 s each on 8 vCPUs (AMD EPYC).", "r²SCAN+rVV10 single point of a molecule in our DFT code, with a search for lower electronic states, 2 runs (2 to 5 atoms): 11 to 19 s each on 8 vCPUs (AMD EPYC).", "r²SCAN+rVV10 search for saddles and their ends in our DFT code, with the learned potential PET-MAD choosing the steps (131 atoms): 3,878 s on 16 vCPUs (Intel Xeon 6975P-C).", "search for the lowest product with the learned potential PET-MAD and D3(BJ) (131 atoms): 383 s on 16 vCPUs (Intel Xeon).", "relaxations with the learned potential PET-MAD and D3(BJ) (129 atoms): 104 s on 16 vCPUs (Intel Xeon).", "rev-vdW-DF2 single point in our DFT code, with a search for lower electronic states, 2 runs (126 to 129 atoms): 55 to 103 s each on 16 vCPUs (AMD EPYC, AMD EPYC 9755).", "RPBE single point in our DFT code, with a search for lower electronic states, 2 runs (126 to 129 atoms): 30 to 66 s each on 16 vCPUs (AMD EPYC, AMD EPYC 9755).", "HSE06-D3(BJ) single point in our DFT code, with a search for lower electronic states (129 atoms): 19 s on one H100.", "ωB97M-V single point in our DFT code, with a search for lower electronic states (129 atoms): 50 s on one H100.", "rev-vdW-DF2 single point of a molecule in our DFT code, with a search for lower electronic states, 2 runs (2 to 5 atoms): 11 to 16 s each on 8 vCPUs (AMD EPYC).", "RPBE single point of a molecule in our DFT code, with a search for lower electronic states, 2 runs (2 to 5 atoms): 5 to 9 s each on 8 vCPUs (AMD EPYC).", "HSE06-D3(BJ) single point of a molecule in our DFT code, with a search for lower electronic states, 2 runs (2 to 5 atoms): 19 to 22 s each on 8 vCPUs (AMD EPYC, Intel Xeon).", "ωB97M-V single point of a molecule in our DFT code, with a search for lower electronic states, 2 runs (2 to 5 atoms): 27 to 65 s each on 8 vCPUs (AMD EPYC).", "HSE06-D3(BJ) single point in our DFT code, with a search for lower electronic states (126 atoms): 22 s on one H200.", "ωB97M-V single point in our DFT code, with a search for lower electronic states (126 atoms): 45 s on one H200.", "rev-vdW-DF2 single points on 3 structures in our DFT code, with a search for lower electronic states (131 atoms): 313 s on 16 vCPUs (AMD EPYC 9755).", "RPBE single points on 3 structures in our DFT code, with a search for lower electronic states (131 atoms): 113 s on 16 vCPUs (AMD EPYC).", "HSE06-D3(BJ) single points on 3 structures in our DFT code, with a search for lower electronic states (131 atoms): 2,076 s on 16 vCPUs (Intel Xeon).", "ωB97M-V single points on 3 structures in our DFT code, with a search for lower electronic states (131 atoms): 6,364 s on 16 vCPUs (AMD EPYC).", "r²SCAN+rVV10 force constants by finite differences in our DFT code, 4 runs (126 to 131 atoms): 178 to 851 s each on 16 vCPUs (AMD EPYC, Intel Xeon).", "r²SCAN+rVV10 force constants by finite differences in our DFT code, 2 runs (2 to 5 atoms): 21 to 69 s each on 8 vCPUs (AMD EPYC)."]}